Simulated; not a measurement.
{"step": "Ta(CH3OH)(CH3O)N* → Ta(CH3O)N* + CH3OH*", "face": "ε-TaN(10-11)", "about": "Part of a network of reactions for the thermal atomic layer deposition of TaN on itself. The slab was cut from the crystal at rev-vdW-DF2's lattice (a = 5.210, c = 2.913 Å), and is 9.2 Å thick, with its lowest 58% of atoms held and N outermost. In rev-vdW-DF2 it had the lowest surface energy of 12 endings with the film's own formula, of 4 low-index faces that aren't polar, each in its smallest cell. In rev-vdW-DF2's tests of this slab with Cl, CO and an adatom, a finer k-mesh than the energies' moved an energy of adsorption by up to 0.02 eV (0.7%), a wider cell (where the site was the same) by 0.006 eV (0.3%), and more held layers by 0.03 eV (1.1%), where the percentages are of those energies' mean size. Vibrations are taken on a rigid slab, so by the reduced mass the stretch of a bond to one of its N, other than H's, can be a quarter or more too low. The film is taken to be this form of the crystal, though it may grow in another, or be amorphous.", "method": "Plane-wave PAW DFT in our DFT code. rev-vdW-DF2 made the structures and vibrations, from starts that learned potentials proposed, and r²SCAN+rVV10, optB88-vdW and RPBE are single points on those structures. optB88-vdW is close kin to rev-vdW-DF2, so their agreement shows little, and RPBE has no dispersion, so it binds large fragments too weakly. A star marks what is adsorbed. Each fragment is alone in its cell on a clean face, where a film that grows is crowded and rough. Energies are electronic, with no zero-point energy unless they say so. The slab is Ta48N48, with its lowest 56 atoms held, in a cell of 1.12 nm² by 27.5 Å, with a dipole correction. Its k-mesh is 2×2 shifted for structures and 3×3 shifted for energies, which are extrapolated from a Gaussian smearing of 0.2 eV. Each energy had a search for lower electronic states. rev-vdW-DF2's also tested for a magnet, and the other methods have spin only where it found one. Wavenumbers are with the slab held still, so by the reduced mass the stretch of a bond to one of its atoms is too low, by up to about half where that atom is much the lighter. Reactants and products are each at their lowest found, and apart, from runs that aren't among those timed here. Atoms count as bonded within 1.22 times the sum of their covalent radii plus 0.1 Å, and hollows of different stacking aren't told apart.", "search": "The learned potential PET-MAD began 18 scans and 40 guesses with the bonds half made, and refined the lowest, which it also tried at 24 other places. Another learned potential climbed from 32 copies of the lowest tops. A second search began from a low pose of Ta(CH3OH)(CH3O)N* that DFT had relaxed, and DFT also tried pulling that apart. DFT tried 4 of the lowest paths, and a lower one may exist. Moves between sites and conformers are taken to be faster than the step. One calculator jumped between all these structures, which is the likely cause of any warning on its trajectory's energy.", "known_errors": ["Against 15 barriers of small molecules on Ru, Rh, Ir and NiAl, derived from measurements (three are those of functionals that match molecular beams, one of them RPBE), the mean absolute error was 0.41 eV (46% of the mean size) in rev-vdW-DF2, 0.50 (55%) in r²SCAN+rVV10, 0.35 (39%) in optB88-vdW and 0.16 (18%) in RPBE. On average rev-vdW-DF2 put the 7 from the gas 0.56 eV (77%) too low, the 5 splittings on the surface 0.29 eV (31%) too low and the 3 recombinations 0.28 eV (22%) too high. In rev-vdW-DF2, 29 differences between them of over 0.2 eV (0.87 on average) were 58% off, and 86% had the right sign. So rev-vdW-DF2 missed our pass mark (0.2 eV and 25%, with differences under 50% off and 85% right in sign). RPBE met it. Trends between faces are barely tested. No measured case had a halogen, a precursor or a large ligand, or was on Mo or a silicide.", "In all 26 whole reactions that were checked against tabulated enthalpies (of metal halides, carbonyls and RuO₄), all four methods put the way from the gaseous precursor to the film too far uphill, by a mean 1.6 to 1.9 eV a molecule (47% to 57% of the mean size). Their spread doesn't show this error, and how it's shared among the steps is unknown.", "A random 162 steps were searched again on PET-MAD alone, about three times as hard and from another seed. In rev-vdW-DF2 its top was over 0.1 eV lower (about 14% of a typical barrier) in 24, and that much higher in 11. Only 10 of the lower ones were converged saddles that lead to the products, and those were at most 0.5 eV lower.", "As a test of the program alone, VASP made r²SCAN+rVV10 single points on the same structures for 1099 steps of smaller fragments without spin. Its barriers differed from our DFT code's by a mean 0.004 eV (0.6% of their mean size), and by at most 0.03."], "outcome": "The top is a saddle that was converged on DFT's forces, with a negative curvature along its mode. DFT relaxations from its two sides gave the structures before and after it. Those could stop at 0.05 eV/Å, so either may be a shelf and no true minimum.", "top_above_the_reactants_eV": {"rev-vdW-DF2": 0.7, "r²SCAN+rVV10": 0.79, "optB88-vdW": 0.76, "RPBE": 0.4, "range": "0.39 eV, 59% of their mean size (0.09 eV without RPBE)"}, "reaction_energy_eV": {"rev-vdW-DF2": -0.08, "r²SCAN+rVV10": -0.04, "optB88-vdW": -0.02, "RPBE": -0.43, "range": "0.41 eV, 288% of their mean size (0.06 eV without RPBE)", "signs": "too near zero to tell"}, "rates": {"about": "By transition-state theory, at kT/h over the highest in free energy of the top and the two sides, with no tunnelling, diffusion or count of equivalent paths. Where two fragments meet, a constant is per site, and is to be multiplied by both coverages. The adsorbate's atoms vibrate harmonically on a rigid slab, with imaginary modes and those under 50 cm⁻¹ raised to that, which understates the entropy of what is loosely bound.", "°C": [200, 300, 400], "forward": {"rev-vdW-DF2_zero_point_change_to_the_top_eV": -0.07, "rev-vdW-DF2_prefactor_over_the_top_at_300_°C_per_s": "1.6e+14", "log10_rate_constant_per_s": {"rev-vdW-DF2": [7.3, 8.6, 9.5], "r²SCAN+rVV10": [6.4, 7.9, 8.9], "optB88-vdW": [6.7, 8.1, 9.0], "RPBE": [10.6, 11.3, 11.8], "range": [4.2, 3.4, 2.9], "range_without_RPBE": [0.9, 0.7, 0.6]}}, "backward": {"rev-vdW-DF2_zero_point_change_to_the_top_eV": -0.06, "rev-vdW-DF2_prefactor_over_the_top_at_300_°C_per_s": "2.6e+12", "log10_rate_constant_per_s": {"rev-vdW-DF2": [4.6, 6.0, 7.0], "r²SCAN+rVV10": [4.2, 5.6, 6.7], "optB88-vdW": [4.7, 6.0, 7.0], "RPBE": [4.2, 5.6, 6.6], "range": [0.5, 0.4, 0.4], "range_without_RPBE": [0.5, 0.4, 0.3]}}}, "in_rev-vdW-DF2": {"apart": {"Ta(CH3OH)(CH3O)N*": "Ta to 1 N and 4 Ta; O to 1 Ta; N to 2 Ta", "Ta(CH3O)N*": "Ta to 2 N and 4 Ta; N to 2 Ta", "CH3OH*": "O to 1 Ta"}, "along_the_path": {"before": {"eV_against_the_top_on_the_structures_mesh": -0.32, "parting_Ta1–O6_Å": 2.27, "bonded": "Ta to 2 N and 4 Ta; N to 2 Ta"}, "top": {"eV_against_the_top_on_the_structures_mesh": 0.0, "parting_Ta1–O6_Å": 3.32, "bonded": "Ta to 2 N and 4 Ta; O to 1 Ta; N to 2 Ta"}, "after": {"eV_against_the_top_on_the_structures_mesh": -0.76, "parting_Ta1–O6_Å": 5.21, "bonded": "Ta to 2 N and 4 Ta; O to 1 Ta; N to 2 Ta"}}, "at_the_top": {"bonds_to_the_slab_Å": {"Ta1–N(s)": [1.97, 2.09], "Ta1–Ta(s)": [2.88, 3.0, 3.01, 3.55], "O6–Ta(s)": [2.36], "N13–Ta(s)": [2.13, 2.26]}, "own_bonds_Å": {"C2–O6": 1.46, "Ta1–O12": 1.91, "C8–O12": 1.41, "Ta1–N13": 1.9}, "bader_charge_e": 0.03, "bader_charges_e": {"Ta1": 2.17, "C2": 0.43, "O6": -1.15, "C8": 0.55, "O12": -1.18, "N13": -1.42}, "work_function_eV": {"clean": 4.28, "with_it": 3.3}, "d_band_centre_of_the_bonded_atoms_when_clean_eV": 0.95, "largest_move_of_a_slab_atom_Å": 0.18, "wavenumbers_cm-1": "71i 37 51 60 69 86 89 109 130 148 169 178 202 256 309 471 497 558 678 922 1054 1120 1130 1138 1151 1271 1400 1429 1430 1435 1443 1446 2859 2912 2945 2972 2976 3022 3078", "structure_Å": "Ta1 0.00 0.00 1.08; C2 0.74 3.83 2.44; H3 1.29 3.51 3.34; H4 -0.33 3.59 2.54; H5 0.85 4.91 2.28; O6 1.22 3.08 1.29; H7 2.20 3.25 1.11; C8 0.02 0.67 4.24; H9 -0.24 -0.28 4.74; H10 -0.57 1.48 4.70; H11 1.09 0.88 4.40; O12 -0.27 0.60 2.87; N13 1.51 -1.11 0.79; Ta(s) -1.65 0.35 -1.26; Ta(s) 0.27 2.97 -0.86; Ta(s) 0.42 -2.33 -0.78; N(s) 0.43 0.94 -0.74; Ta(s) 2.56 0.22 -0.49; N(s) -1.22 -1.25 0.16"}}, "run_times": ["a search for a fragment's poses with the learned potential PET-MAD (109 atoms): 1,115 s on 16 vCPUs (AMD EPYC).", "a search for a step's saddles with the learned potential PET-MAD, 2 runs (109 atoms): 2,044 to 2,339 s each on 16 vCPUs (Intel Xeon).", "rev-vdW-DF2 search for a saddle and its ends in our DFT code, with the learned potential PET-MAD choosing the steps, 4 runs (109 atoms): 1,409 to 5,793 s each on 16 vCPUs (AMD EPYC, Intel Xeon).", "rev-vdW-DF2 relaxation of a slab in our DFT code (96 atoms): 72 s on 16 vCPUs (AMD EPYC).", "rev-vdW-DF2 single point on a slab in our DFT code, with a search for lower electronic states, 3 runs (96 to 109 atoms): 88 to 674 s each on 16 vCPUs (AMD EPYC, Intel Xeon).", "r²SCAN+rVV10 single point on a slab in our DFT code, with a search for lower electronic states, 2 runs (96 to 109 atoms): 280 to 426 s each on 16 vCPUs (AMD EPYC).", "optB88-vdW single point on a slab in our DFT code, with a search for lower electronic states, 2 runs (96 to 109 atoms): 127 to 143 s each on 16 vCPUs (AMD EPYC, Intel Xeon).", "RPBE single point on a slab in our DFT code, with a search for lower electronic states, 2 runs (96 to 109 atoms): 103 to 200 s each on 16 vCPUs (Intel Xeon).", "searches for saddles and their ends with a learned potential, and not DFT (109 atoms): 52 s on one shared H100.", "rev-vdW-DF2 force constants of an adsorbate by finite differences in our DFT code, 3 runs (109 atoms): 595 to 2,361 s each on 16 vCPUs (AMD EPYC, Intel Xeon)."]}